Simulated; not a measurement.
{"formula": "VMn11Ga2Al2", "space_group": "R-3m", "property": "plasma frequency and Fermi velocity", "method": {"name": "r²SCAN", "program": "The DFT code and BoltzTraP2 26.3.1", "known_error": "In our tests on 28 metals, its plasma frequencies missed the measured ones by 13% in the median and were mostly too high, most of all in the magnets Fe and FeSn, at 1.7 and 2.6 times the measured."}, "notes": ["BoltzTraP2 interpolated the bands from 1909 irreducible k-points. The sums over the Fermi surface are at 300 K, without spin–orbit coupling. The plasma frequency is Drude's, unscreened. All electrons are taken to have one mean free path λ, which isn't calculated. Correlations that make electrons heavier are left out.", "These are the figures of the magnetic order that is given, and can change much with that order.", "The remaining notes are on the crystal's structure and ground state.", "r²SCAN can give a metal moments that are too large, or that the real one lacks, and can choose the wrong order.", "r²SCAN's large moments on Mn made several metals' volumes over 5% too large in our tests."], "structure": {"cell": {"a": 4.342, "c": 42.557}, "sites": [["V", "3a", 0, 0, 0], ["Mn", "3b", 0, 0, 0.5], ["Mn", "6c", 0, 0, 0.0618], ["Mn", "6c", 0, 0, 0.1867], ["Mn", "6c", 0, 0, 0.248], ["Mn", "6c", 0, 0, 0.3117], ["Mn", "6c", 0, 0, 0.4361], ["Ga", "6c", 0, 0, 0.3733], ["Al", "6c", 0, 0, 0.1244]], "relaxed_in": "r²SCAN", "starting_structure": "a calculated one, made by putting other elements into a structure from the Materials Project or the Crystallography Open Database and relaxing it with the learned potential PET-OMat"}, "values": {"plasma_frequency_eV": 3.13, "rms_fermi_velocity_1e5_m_per_s": 3.01, "resistivity_times_mean_free_path_1e-16_ohm_m2": 17.1, "lowest_plasma_frequency_eV": 2.87, "highest_plasma_frequency_eV": 3.26, "resistivity_times_mean_free_path_along_best_axis_1e-16_ohm_m2": 15.8, "resistivity_times_mean_free_path_along_worst_axis_1e-16_ohm_m2": 20.4, "spin_polarisation_of_current_percent": 46}, "ground_state": {"method": "r²SCAN", "program": "dft", "energy_above_hull_meV_per_atom": 18, "magnetic_order": "ferrimagnetic"}, "notes_on_the_results": {"notes": ["The plasma frequency is 3.26 eV in the ab plane and 2.87 along c, with a root mean square of 3.13.", "The resistivity times λ is 15.8 × 10⁻¹⁶ Ω m² in the ab plane and 20.4 along c, with a harmonic mean of 17.1.", "The mean plasma frequency is 2.68 eV for the majority spin and 1.63 eV for the minority spin, which add in squares. In these sums the two spins have 0.29 and 0.31 states per eV and atom, with root-mean-square velocities of 3.70 and 2.18 × 10⁵ m/s. With one relaxation time, the current's spin polarisation is 46%, in favour of the majority spin."]}, "run_times": {"this_property": ["r²SCAN single point with band energies, 14 runs (16 atoms, 432 k-points, spin-polarised): from 14 s (bands at 48 k-points) to 2.1 min (bands at 320 k-points) on 16 vCPUs, summing to 14 min.", "BoltzTraP2, band interpolation and Boltzmann transport, 5 runs (16 atoms, 18 bands): from 4 s (48 irreducible k-points) to 46 s (1,909 irreducible k-points) on 4 vCPUs, summing to 81 s.", "Together these used 3.9 vCPU-hours."]}}